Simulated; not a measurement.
{"formula": "Cu3V0.5P1.5O8", "space_group": "P-1", "property": "random alloy", "of": {"alloy": "Cu3(V1-xPx)2O8", "x": 0.75}, "method": {"name": "r²SCAN on a special quasirandom cell of 104 atoms, at 0 K and without the entropy of mixing; the gap is HSE06's without spin–orbit coupling, from that cell's highest filled level to its lowest empty one", "program": "The DFT code, and icet 4.0 for the arrangement", "known_error": "In our tests on nine magnetic oxides of copper, HSE06's gap was always wider than the measured one, by 1.4 eV on average."}, "notes": ["The gap is that of one small arrangement, whose outermost levels may lie on a few atoms, so it can differ in a larger cell.", "In our tests two codes' mixing energies differed by up to 1.3 meV per atom, which here would be 0.05 eV in the interaction parameter.", "Without a U, r²SCAN's gap in a compound with moments on an open d shell can be several times too narrow, or missing.", "r²SCAN can choose the wrong magnetic order for an end member, or give one to a crystal that really has none.", "The cell holds only 4 V atoms, so it is a rough stand-in for a random alloy.", "The distances are means over each shared site's 4 nearest atoms.", "Our list of phases has no other structure of this formula, so none was compared."], "values": {"band_gap_eV": 3.42, "mixing_energy_meV_per_atom": 4.4, "interaction_parameter_eV_per_shared_site": 0.153, "formation_energy_eV_per_atom": -1.673, "net_spin_moment_μB_per_atom": 0.0, "mean_sizes_of_spin_moments_in_atomic_spheres_μB": {"Cu": 0.68}, "density_g_per_cm3": 4.46, "volume_Å3_per_atom": 11.19, "volume_above_vegards_law_percent": -0.1, "mean_nearest_neighbour_distances_Å": {"V–O": 1.72, "P–O": 1.55}}, "structure": {"cell": {"a": 4.914, "b": 5.371, "c": 6.247, "alpha": 71.95, "beta": 87.32, "gamma": 68.52}, "sites": [["Cu", "1a", 0, 0, 0], ["Cu", "2i", 0.2696, 0.2121, 0.321], [{"V": 0.25, "P": 0.75}, "2i", 0.36, 0.3445, 0.7813], ["O", "2i", 0.1493, 0.6479, 0.6542], ["O", "2i", 0.2258, 0.219, 0.0125], ["O", "2i", 0.328, 0.6565, 0.1674], ["O", "2i", 0.3772, 0.1393, 0.6352]], "relaxed_in": "r²SCAN", "starting_structure": "one between the relaxed Cu3V2O8 and Cu3(PO4)2, both begun in the structure of Cu3V2O8, which is a measured one from the Crystallography Open Database"}, "ground_state": {"method": "r²SCAN", "program": "dft", "energy_above_hull_meV_per_atom": 6}, "notes_on_the_results": {"notes": ["The cell's spins were started in the antiferromagnetic order that was found for Cu3(PO4)2. No other start was tried, so a lower state may exist, and a real alloy's spins may be disordered. The mixing energy is taken from each end member's own lowest state, which for Cu3V2O8 is antiferromagnetic.", "The structure is the supercell's average, in Cu3V2O8's symmetry, and the atoms lie up to 0.21 Å from its sites. A learned potential took the relaxation's first steps, and DFT finished it.", "The formation energy is relative to fcc Cu, black P (measured enthalpies usually start from red P or else from white P, which lies higher), bcc V and O₂ molecules."]}, "run_times": {"this_property": ["r²SCAN single point, 8 runs (13 atoms): from 12 s (120 k-points, light settings) to 38 s (60 k-points, spin-polarised) on 4 vCPUs, summing to 3.2 min.", "r²SCAN single point, 58 runs (spin-polarised): from 6 s (13 atoms, 120 k-points, light settings) to 8.6 min (104 atoms, 40 k-points) on 16 vCPUs (AMD EPYC), summing to 21 min.", "r²SCAN relaxation, 9 runs (spin-polarised): from 8 s (13 atoms, 75 k-points, 2 steps) to 3.4 min (104 atoms, 12 k-points, 7 steps) on 16 vCPUs, summing to 5.8 min.", "r²SCAN relaxation (13 atoms, 120 k-points, spin-polarised, 2 steps): 3 s on one H100 GPU.", "r²SCAN relaxation (13 atoms, 60 k-points, spin-polarised, 7 steps): 38 s on 4 vCPUs (Intel Xeon 6975P-C).", "r²SCAN single point with band energies, 8 runs (spin-polarised): from 31 s (26 atoms, 140 k-points, bands at 38 k-points) to 11 min (104 atoms, 40 k-points, bands at 48 k-points) on 16 vCPUs (AMD EPYC), summing to 23 min.", "The learned potential PET-MAD, first guess at the structure, which DFT may not use (13 atoms): 19 s on 4 vCPUs (AMD EPYC).", "The learned potential PET-OMat, relaxations of the shaken end members, with the choice of their supercell (104 atoms): 68 s on 4 vCPUs (AMD EPYC).", "icet and the learned potential PET-OMat, search for a special quasirandom structure, and its relaxation to start DFT from (104 atoms): 77 s on 4 vCPUs (Intel Xeon).", "HSE06 single point with band energies (104 atoms, 4 k-points, bands at 1 k-point, spin-polarised): 4.5 min on 32 vCPUs (AMD EPYC).", "Together these used 16 vCPU-hours and 3 s of an H100.", "Its runs, timed or not, include those on its pure end members."]}}